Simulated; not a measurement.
{"material": "amorphous Sb₂₃Ag₂₀S₅₀Se₇", "nominal_atomic_percent": {"Ag": 20.0, "S": 50.0, "Sb": 23.0, "Se": 7.0}, "how_its_cells_were_made": "The learned potential PET-MAD-S 1.6 cooled 6 melts of about 100 atoms (starting temperature 1300 to 1500 K) at 15 to 16 K/ps, under 1 GPa and with its pressure corrected to DFT's, to 45% of their starting temperature, and then to 300 K in a few ps. VASP, in r²SCAN+rVV10 without spin, then relaxed each glass's atoms and volume at 0 K. The melts were cooled under a load, which was chosen to bring six trial glasses near their measured densities. So fast a quench leaves more disorder than a real glass has, and the composition may really crystallise or unmix.", "cell": "Number 2 of 6. One cell's values scatter about the glass's.", "atoms_in_the_cell": {"Ag": 20, "S": 51, "Sb": 24, "Se": 7}, "structure": {"method": "A learned potential's quench, last relaxed in r²SCAN+rVV10 by our DFT code.", "cubic_cell_side_angstrom": 13.499, "positions_angstrom": {"Ag": [[1.68, 9.32, 6.91], [5.51, 11.57, 12.18], [12.26, 13.11, 13.48], [5.04, 3.53, 4.85], [4.52, 9.88, 5.94], [7.29, 2.23, 6.19], [13.06, 1.64, 7.57], [7.05, 3.42, 1.22], [3.03, 0.09, 5.65], [6.55, 10.22, 2.66], [1.66, 6.21, 6.15], [5.78, 1.76, 11.63], [9.39, 2.83, 13.08], [1.2, 2.2, 5.1], [3.05, 4.03, 12.01], [5.55, 0.75, 4.04], [8.01, 9.71, 8.87], [12.44, 11.62, 9.21], [10.19, 6.44, 11.21], [7.62, 4.11, 8.94]], "S": [[12.48, 3.65, 4.6], [12.75, 11.39, 11.69], [4.44, 13.17, 10.37], [3.99, 9.59, 9.47], [7.12, 9.14, 6.44], [0.74, 4.69, 12.72], [1.49, 1.32, 0.42], [3.43, 8.48, 11.1], [0.33, 6.24, 3.06], [1.88, 1.57, 8.55], [8.67, 4.49, 11.32], [10.89, 5.75, 1.12], [0.54, 8.85, 9.11], [5.7, 9.67, 0.32], [2.45, 3.84, 2.59], [12.51, 4.02, 6.64], [7.65, 1.43, 2.81], [5.16, 4.97, 10.81], [6.03, 5.1, 7.24], [4.06, 12.76, 0.52], [12.0, 0.76, 9.72], [5.03, 1.44, 6.6], [4.88, 8.12, 4.26], [9.13, 3.46, 5.27], [8.06, 0.7, 12.8], [5.06, 11.76, 3.92], [7.96, 7.29, 9.56], [3.24, 6.92, 3.98], [6.01, 4.92, 3.1], [10.13, 12.07, 1.35], [11.89, 9.05, 2.83], [4.81, 2.89, 0.05], [11.89, 2.05, 13.06], [13.1, 7.59, 6.03], [3.87, 11.8, 7.24], [7.03, 1.72, 9.51], [0.58, 8.25, 12.92], [2.78, 6.07, 8.42], [8.29, 8.52, 3.27], [8.59, 12.03, 4.74], [11.45, 0.52, 5.94], [9.96, 1.18, 9.5], [9.68, 6.68, 6.71], [10.75, 8.77, 10.8], [0.39, 11.76, 7.18], [2.73, 3.89, 5.92], [1.65, 10.01, 4.46], [9.29, 10.85, 13.38], [7.38, 11.59, 10.45], [9.76, 7.03, 0.1], [0.6, 11.34, 1.25]], "Sb": [[10.15, 4.48, 7.54], [0.23, 3.31, 1.16], [9.26, 9.77, 5.29], [2.65, 11.73, 9.32], [3.98, 5.62, 1.93], [3.6, 1.54, 1.69], [11.64, 9.46, 12.91], [9.23, 13.29, 6.9], [1.5, 6.97, 10.36], [3.08, 11.53, 2.43], [7.09, 6.99, 4.97], [12.94, 2.9, 11.01], [1.55, 10.49, 12.62], [7.74, 12.92, 1.46], [11.7, 6.88, 4.04], [5.36, 6.73, 8.95], [0.76, 8.63, 2.37], [9.44, 12.68, 11.3], [6.21, 13.12, 8.57], [10.65, 1.98, 4.05], [13.2, 11.59, 4.89], [11.73, 8.02, 8.1], [6.83, 5.63, 12.52], [3.78, 3.28, 8.02]], "Se": [[7.12, 8.03, 11.5], [1.21, 0.01, 3.81], [12.0, 5.72, 9.35], [9.61, 4.11, 1.89], [1.78, 1.63, 10.83], [3.65, 9.25, 0.99], [10.11, 11.16, 8.01]]}}, "density": {"method": "The volume that VASP's r²SCAN+rVV10 gave after the learned potential's quench.", "known_error": "It was about 4% under the measured density in 32 chalcogenide glasses and films.", "g_per_cm3": 4.91}, "thermal_conductivity": {"method": "Calculated by the harmonic theory of Allen and Feldman, in r²SCAN+rVV10 without spin, by our plane-wave PAW DFT code. That relaxed the cell's atoms again at its volume, to 0.003 eV/Å, and found its force constants by perturbation theory, at 420 eV and Γ. They were interpolated to 4×4×4 wavevectors. The long-ranged forces of the Born charges are left out in this cell, where the filled and empty levels at that k-point, which may be a defect's, lie within 0.5 eV, and the levels there are smeared by 0.05 eV. A mode's diffusivity sums its couplings to the others by the heat flux, and we gave that sum's delta function a Gaussian's standard deviation of 0.43 meV, which is four spacings of the lower half of the modes. The modes have Bose–Einstein statistics, and the structure is frozen at every temperature. Anharmonicity, the long free paths of sound waves, any electrons' heat and a film's interfaces are left out.", "known_error": "It usually reads low, and it failed its check on changes. For about 35 chalcogenide glasses and films at room temperature, it gave a median of about 0.75 of the measured value, and 0.6 to 1.15 for eight in ten. Most bulk selenides read about 0.7, as did Ge₂Sb₂Te₅, the best-measured film, while one laboratory's films and two Te-rich glasses mostly read high. It followed the changes among bulk Ge–Ga–Se glasses, but among like tellurides it did worse than assuming none. Other temperatures are unchecked, and many such glasses soften or crystallise below 600 K.", "at_300_k_w_per_m_k": 0.208, "along_x_y_and_z_at_300_k_w_per_m_k": [0.205, 0.206, 0.212], "by_temperature_w_per_m_k": {"100 K": 0.175, "150 K": 0.193, "200 K": 0.201, "250 K": 0.205, "300 K": 0.208, "400 K": 0.211, "500 K": 0.212, "600 K": 0.213}}, "run_times": ["r²SCAN+rVV10 relaxation, perturbation theory and Allen–Feldman sums in our DFT code (102 atoms): 2,716 s on 16 vCPUs (AMD EPYC)."]}